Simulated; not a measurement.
{"formula": "Nb5N6", "space_group": "P6_3/mcm", "property": "lattice thermal conductivity", "of": {"temperature_K": 300}, "method": {"name": "the phonons' Boltzmann equation with three-phonon, four-phonon and isotope scattering but none by electrons, and wave-like tunnelling between branches, on forces from r²SCAN", "program": "The DFT code, phono3py 4.13 and FourPhonon 1.3, with our own scripts for the force constants", "known_error": "In our test on six metals, against the lattice's part in published calculations that have the electrons' scattering, three came within 15% and three were about 2 to 4 times too high, and four carbides and nitrides that we checked for their high values were 4 to 9 times too high."}, "notes": ["The conductivity is a mean over directions, for the perfect lattice as it is at 0 K, whether or not that survives to this temperature.", "The force constants were fitted to the forces in 48 randomly displaced supercells, without the long-range forces of Born charges, which need a gap.", "In r²SCAN the crystal has no gap, or one of under 0.1 eV. Heat that electrons carry, which is most of a good metal's, is left out, and so is their scattering of phonons. In our test, InAs, InSb and black phosphorus, whose calculated gaps are under 0.1 eV, came within 13% of their measured conductivities. Cu, TiC and θ-TaN came within 15% of the lattice's part in published calculations that have that scattering, but W was 4 times as high. Al was about 2 to 3.5 times as high as published even without it.", "The strongest bonds set the cubic forces' share, which says little of a loosely held atom.", "The carriers' medians are weighted by the heat that each mode carries, and that of the free path needn't be the product of the other two. These medians follow whichever modes still carry the heat, so more scattering can raise them.", "Branches are counted from the lowest at each wavevector.", "The phonons' mesh has 405 wavevectors, and a listed mode's share of the heat is that of all its equivalent wavevectors together. The modes nearest Γ also stand for the longer waves that the mesh misses, so their shares, and those of the lowest frequencies, depend on the mesh.", "Tunnelling between branches is in the conductivity, and is left out of the shares of the heat and of the medians. Tunnelling isn't calculated again for any figure in grains, with one isotope or without four-phonon scattering.", "The grains' walls are taken to scatter every phonon.", "The heat capacity and the diffusivity too are the vibrations' alone.", "The supercells' electrons are smeared by 0.2 eV, which weakens any anomaly that comes from the Fermi surface.", "Wavevectors q are in the reciprocal axes of the conventional cell."], "values": {"conductivity_W_per_m_K": 13, "conductivity_by_axis_W_per_m_K": {"a": 14, "b": 14, "c": 12}, "isotopically_pure_conductivity_W_per_m_K": 13, "conductivity_in_100_nm_grains_W_per_m_K": 8.6, "lattice_thermal_diffusivity_mm2_per_s": 4.8, "isochoric_heat_capacity_MJ_per_m3_K": 2.73, "heat_carriers": {"median_free_path_nm": 39, "median_speed_km_per_s": 3.4, "median_lifetime_ps": 13, "percent_of_heat_capacity_that_carries_half_the_heat": 1.7}, "frequency_below_which_heat_is_carried_cm-1": {"50%": 128, "90%": 239}, "percent_of_heat_by_frequency_cm-1": {"0 to 50": 8, "50 to 100": 30, "100 to 150": 17, "150 to 200": 23, "200 to 250": 13, "250 to 300": 5, "over 300": 4}, "percent_of_heat_by_branch": {"1": 9, "2": 14, "3": 18, "4": 3, "5": 8, "6": 1, "7 to 66": 48}, "modes_that_carry_the_most_heat": [{"branch": 3, "at": "q = (1/9, 0, 0)", "equivalent_wavevectors": 6, "frequency_cm-1": 67, "speed_km_per_s": 7.7, "lifetime_ps": 39, "percent_of_heat": 8.6}, {"branch": 2, "at": "q = (1/9, 0, 0)", "equivalent_wavevectors": 6, "frequency_cm-1": 38, "speed_km_per_s": 4.5, "lifetime_ps": 52, "percent_of_heat": 4.0}, {"branch": 3, "at": "q = (1/9, 0, 1/5)", "equivalent_wavevectors": 12, "frequency_cm-1": 83, "speed_km_per_s": 7.4, "lifetime_ps": 11, "percent_of_heat": 3.6}, {"branch": 5, "at": "q = (1/9, 0, 2/5)", "equivalent_wavevectors": 12, "frequency_cm-1": 120, "speed_km_per_s": 6.8, "lifetime_ps": 14, "percent_of_heat": 3.1}, {"branch": 3, "at": "q = (0, 0, 1/5)", "equivalent_wavevectors": 2, "frequency_cm-1": 54, "speed_km_per_s": 8.4, "lifetime_ps": 42, "percent_of_heat": 2.9}, {"branch": 2, "at": "q = (1/9, 0, 1/5)", "equivalent_wavevectors": 12, "frequency_cm-1": 50, "speed_km_per_s": 4.6, "lifetime_ps": 22, "percent_of_heat": 2.8}, {"branch": 12, "at": "q = (1/9, 0, 2/5)", "equivalent_wavevectors": 12, "frequency_cm-1": 159, "speed_km_per_s": 5.8, "lifetime_ps": 15, "percent_of_heat": 2.1}, {"branch": 1, "at": "q = (1/9, 0, 1/5)", "equivalent_wavevectors": 12, "frequency_cm-1": 48, "speed_km_per_s": 4.4, "lifetime_ps": 15, "percent_of_heat": 1.7}], "heat_capacity_weighted_anharmonic_linewidth_percent_of_frequency": 0.65, "cubic_forces_at_classical_thermal_displacements_percent_of_harmonic": 12, "four_phonon_percent_of_heat_carrying_phonons_scattering": 13, "tunnelling_percent_of_conductivity": 2}, "structure": {"cell": {"a": 5.21, "c": 10.405}, "sites": [["Nb", "4d", "1/3", "2/3", 0], ["Nb", "6g", 0.3244, 0, 0.25], ["N", "12k", 0.3414, 0, 0.6221]], "relaxed_in": "r²SCAN", "starting_structure": "a measured one from the Crystallography Open Database"}, "ground_state": {"method": "r²SCAN", "program": "dft", "energy_above_hull_meV_per_atom": 0, "magnetic_order": "none"}, "notes_on_the_results": {"notes": ["The conductivity would be 20% higher without four-phonon scattering, and 1% lower in the relaxation-time approximation.", "Our own correction for the longest sound waves, which phono3py's mesh samples poorly, gives 11% of the conductivity.", "A separate calculation of its harmonic spectrum, by frozen waves, found no imaginary mode at its own wavevectors."]}, "run_times": {"this_property": ["Drawing of randomly displaced supercells: 1 s on 4 vCPUs (Intel Xeon).", "r²SCAN single point, 52 runs: from 28 s (66 atoms, 30 k-points) to 5.0 min (110 atoms, 36 k-points) on 16 vCPUs, summing to 93 min.", "phono3py and FourPhonon, phonon Boltzmann transport with three-phonon scattering and randomly sampled four-phonon processes, after a fit of force constants to given forces (22 atoms, 405 three-phonon q-points): 6.4 min on 16 vCPUs (AMD EPYC).", "Together these used 26 vCPU-hours."]}}